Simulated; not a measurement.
{"formula": "GdVO4", "space_group": "P4/nbm", "property": "electric field gradients and quadrupole couplings", "method": {"name": "r²SCAN", "program": "dft", "known_error": "In our tests on 74 crystals, none a known magnet or with a U, 83 quadrupole couplings lay typically 10% from the measured ones, but small ones can be far off, and in four salts with nearly degenerate d orbitals Fe's Mössbauer splittings were mostly 1.6 to 3 times too large."}, "notes": ["The gradients are for atoms at rest. Vzz is the tensor's principal value of largest size. A coupling is the size of eQVzz/h, for the isotope's tabulated quadrupole moment Q (Stone, IAEA, INDC(NDS)-0833, 2021).", "Spin–orbit coupling is left out, which can move the gradients at and beside Gd. In our tests it moved some heavy elements' by next to nothing, and Bi's in Bi₂Se₃ by over half.", "The gradient at Gd is less sure than the known error says: in our tests on three metals, Gd's was 0.4 to 1.6 times the measured one.", "The gradients are those of the magnetic state, whose order, uneven filling of the orbitals or slight distortion can give a site a gradient or an asymmetry that the structure's symmetry forbids. Where it makes a site's atoms differ, the largest is given. An NQR line leaves out the hyperfine field of that order, which would split it.", "The remaining notes are on the crystal's structure and ground state.", "The gap in r²SCAN is typically 20 to 30% too narrow, by our tests.", "r²SCAN can choose the wrong magnetic order, or give one to a crystal that really has none."], "values": {"sites": {"Gd": {"Vzz_1e21_V_per_m2": 12.3, "asymmetry": 0.0, "isotope": "155Gd", "quadrupole_coupling_size_MHz": 378, "highest_NQR_line_MHz": 189}, "V": {"Vzz_1e21_V_per_m2": -7.38, "asymmetry": 0.0, "Vzz_axis": "along c", "isotope": "51V", "quadrupole_coupling_size_MHz": 9.28, "highest_NQR_line_MHz": 1.99}, "O": {"Vzz_1e21_V_per_m2": -3.93, "asymmetry": 0.65, "isotope": "17O", "quadrupole_coupling_size_MHz": 2.43, "highest_NQR_line_MHz": 0.683}}}, "structure": {"origin_choice": 2, "cell": {"a": 5.521, "c": 4.753}, "sites": [["Gd", "2a", 0.25, 0.25, 0], ["V", "2d", 0.75, 0.25, 0.5], ["O", "8m", 0.0815, 0.9185, 0.2641]], "relaxed_in": "r²SCAN", "starting_structure": "a calculated one from the Open Quantum Materials Database"}, "ground_state": {"method": "r²SCAN", "program": "dft", "energy_above_hull_meV_per_atom": 75, "magnetic_order": "antiferromagnetic"}, "notes_on_the_results": {"notes": ["By Löwdin's projections, V's d orbitals hold 3.22 electrons, and dxy + dx²−y² − (dxz + dyz)/2 − dz² is −0.12, with z along the axis of Vzz. These counts move charge from anions to cations, so they compare only between sites with like neighbours, and to about 0.03 electron. A positive imbalance makes Vzz more positive, but uneven p orbitals, which aren't counted, often outweigh it.", "The remaining notes are on the crystal's structure and ground state.", "The crystal's relaxation began in space group P2/c with 12 atoms in the primitive cell, and ended within 0.03 Å of the higher symmetry of space group P4/nbm.", "The crystal lies 75 meV per atom above another structure of this formula, a measured one (COD 1527824) in space group I4_1/amd."]}, "run_times": {"this_property": ["r²SCAN single point with electric field gradients (12 atoms, 250 k-points, spin-polarised): 39 s on 16 vCPUs (AMD EPYC).", "r²SCAN single point (12 atoms, 250 k-points, spin-polarised): 40 s on 16 vCPUs (AMD EPYC).", "Together these used 21 vCPU-minutes."]}}